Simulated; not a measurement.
{"formula": "CaLaPS", "space_group": "R3m", "property": "band gap", "method": {"name": "HSE06, without phonons or spin–orbit coupling, but for the values that name the coupling", "program": "dft", "known_error": "In our tests on 150 semiconductors to which it gave 1 to 4 eV, HSE06 missed the measured gap by 0.3 eV on average, and was up to about 1 eV too narrow in ionic ones."}, "notes": ["Coordinates of k are in the reciprocal axes of the conventional cell."], "values": {"band_gap_eV": 1.44, "gap_type": "indirect", "valence_top_at": "Γ", "conduction_bottom_at": "zone-boundary point k = (0, 0.5, 1)", "least_direct_gap_eV": 1.82, "least_direct_gap_at": "zone-boundary point k = (0, 0.5, 1)", "band_gap_with_spin_orbit_eV": 1.42}, "structure": {"cell": {"a": 4.196, "c": 20.209}, "sites": [["Ca", "3a", 0, 0, 0], ["La", "3a", 0, 0, 0.4949], ["P", "3a", 0, 0, 0.7492], ["S", "3a", 0, 0, 0.2504]], "relaxed_in": "r²SCAN+rVV10", "starting_structure": "a calculated one from the Alexandria database"}, "ground_state": {"method": "r²SCAN+rVV10", "program": "dft", "energy_above_hull_meV_per_atom": 77, "band_gap_eV": 1.1, "magnetic_order": "none"}, "notes_on_the_results": {"notes": ["The gap with spin–orbit coupling is HSE06's, less the 0.02 eV that the coupling takes from the gap in r²SCAN on this structure."]}, "run_times": {"this_property": ["HSE06 single point with band energies (4 atoms, 196 k-points, bands at 2 k-points): 17 s on 16 vCPUs (AMD EPYC).", "r²SCAN single point, 2 runs (4 atoms): 5 s (108 k-points) and 7 s (392 k-points) on 4 vCPUs (AMD EPYC).", "r²SCAN single point with band energies, 2 runs (4 atoms, 108 k-points): 6 s (bands at 8 k-points) and 9 s (bands at 68 k-points) on 4 vCPUs (AMD EPYC).", "r²SCAN+SOC single point with band energies (4 atoms, 108 k-points, with a search for the band edges over many further k-points): 11 s on 16 vCPUs (AMD EPYC).", "Together these used 9.3 vCPU-minutes.", "Of these, the runs added for a study of the band edges with spin–orbit coupling (methods run: r²SCAN, r²SCAN+SOC) used 4.7 vCPU-minutes.", "A calculation may also rest on runs that weren't added for it."]}}